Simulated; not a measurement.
{"formula": "HfFe5B2", "space_group": "Immm", "property": "relaxed structure and formation energy", "method": {"name": "r²SCAN", "program": "dft", "known_error": "On magnetic metals in our tests, it missed measured formation enthalpies by 0.08 eV per atom and volumes by 2% on average. Its competing phases and elements may have used any of our builds. Put on one zero, their energies agreed within 0.13 meV per atom in nine of ten, but about one magnetic run in fifty ended in another state."}, "notes": ["A learned potential took the relaxation's first steps, and DFT finished it. No distortion of lower symmetry was looked for, except any that an order of spins or orbitals brings, so the crystal may be unstable against one.", "The values with spin–orbit coupling rest on a further run, with no atom moved and the spins started along c. All the others leave it out.", "The hull is built from a list of measured and predicted phases of these elements, in the same method. Most of those were relaxed by a learned potential and then loosely by DFT, which in a few left the potential's cell as it was.", "In our tests the cohesive energies of 22 transition metals missed by 0.4 eV per atom on average, and a compound carries its elements' errors in proportion.", "The states at the Fermi level are averaged over about 0.1 eV.", "A label such as Fe1 counts that element's sites, in the structure's order.", "The formation energy is relative to hcp Hf, ferromagnetic bcc Fe and α-rhombohedral B.", "Our list of phases has no other structure of this formula, so none was compared.", "r²SCAN puts the magnetic metals Cr, Fe and Co too low in energy beside many of their compounds, so one that has been made can seem unstable, most of all where that element is among its competing phases. In our tests, the formation energies of CoSb, Co₂P, Zr₂Co, HfCo₂, FeGe, FeSi and Cr₃Si lay about 0.1 to 0.2 eV per atom above measured ones, but those of Pt's alloys with Cr or Fe (CrPt₃, FePt, FePt₃ and Fe₃Pt) lay about as far below.", "r²SCAN can give a metal moments that are too large, or that the real one lacks, and can choose the wrong order."], "values": {"formation_energy_eV_per_atom": -0.29, "energy_above_hull_meV_per_atom": 111, "cohesive_energy_eV_per_atom": 5.55, "band_gap_eV": 0.0, "states_at_fermi_level_per_eV_per_atom": 0.31, "unenhanced_sommerfeld_coefficient_mJ_per_K2_per_mol_of_atoms": 0.73, "density_g_per_cm3": 9.01, "volume_Å3_per_atom": 11.04, "magnetic_order": "ferromagnetic", "kind_of_order_is_decided_in_this_method": true, "net_moment_μB_per_formula_unit": 10.83, "formation_energy_with_spin_orbit_eV_per_atom": -0.29, "band_gap_with_spin_orbit_eV": 0.0, "states_at_fermi_level_with_spin_orbit_per_eV_per_atom": 0.32, "dimensions_of_bonding": 3, "is_polar": false, "nearest_neighbours_Å": {"Fe–B": 2.16, "Hf–B": 2.56}, "neighbours": {"Hf": "4 B at 2.56 Å, 14 Fe (8 at 2.93, 4 at 3.13 and 2 at 3.29 Å) and 2 Hf at 3.19 Å", "Fe1": "2 B at 2.21 Å, 8 Fe at 2.42 Å and 2 Hf at 3.29 Å [2 more Fe at 3.19 Å]", "Fe2": "3 B (1 at 2.16 and 2 at 2.19 Å), 6 Fe at 2.36 to 2.68 Å and 3 Hf (2 at 2.93 and 1 at 3.13 Å)", "B": "7 Fe (2 at 2.16, 4 at 2.19 and 1 at 2.21 Å) and 2 Hf at 2.56 Å"}, "lowest_mixture_of_other_formulas": [{"formula": "Fe", "share_of_atoms": 0.625}, {"formula": "HfB2", "space_group": "P6/mmm", "share_of_atoms": 0.375, "formation_energy_eV_per_atom": -1.07, "structure_is_from": "the Materials Project"}], "energy_above_that_mixture_meV_per_atom": 111}, "structure": {"cell": {"a": 3.188, "b": 6.571, "c": 8.435}, "sites": [["Hf", "2a", 0, 0, 0], ["Fe", "2d", 0.5, 0, 0.5], ["Fe", "8l", 0, 0.1869, 0.3409], ["B", "4j", 0.5, 0, 0.2382]], "relaxed_in": "r²SCAN", "before_relaxation": {"source": "a calculated one from the Alexandria database", "space_group": "Immm", "cell": {"a": 3.197, "b": 6.525, "c": 8.4}, "sites": [["Hf", "2a", 0, 0, 0], ["Fe", "2d", 0.5, 0, 0.5], ["Fe", "8l", 0, 0.1884, 0.3422], ["B", "4j", 0.5, 0, 0.2416]]}}, "run_times": {"relaxation_and_ground_state": ["The learned potential PET-OMat, first guess at the structure, which DFT may not use (8 atoms): 8 s on 4 vCPUs (Intel Xeon).", "r²SCAN single point, 13 runs (8 atoms): from 6 s (432 k-points, light settings) to 76 s (432 k-points, spin-polarised, light settings) on 4 vCPUs (AMD EPYC), summing to 5.5 min.", "r²SCAN single point, 11 runs (spin-polarised): from 8 s (8 atoms, 432 k-points, light settings) to 30 s (16 atoms, 520 k-points) on 16 vCPUs (AMD EPYC), summing to 2.6 min.", "r²SCAN relaxation, 4 runs (spin-polarised): from 12 s (16 atoms, 216 k-points, 4 steps) to 30 s (16 atoms, 216 k-points, 7 steps) on 16 vCPUs, summing to 86 s.", "r²SCAN single point with band energies (8 atoms, 1,152 k-points, bands at 372 k-points, spin-polarised): 21 s on 16 vCPUs (AMD EPYC).", "r²SCAN single point with density of states (8 atoms, 324 k-points, 2,592-point k-mesh for the density of states, spin-polarised): 15 s on 16 vCPUs (AMD EPYC).", "r²SCAN+SOC single point with density of states (8 atoms, 324 k-points, 2,592-point k-mesh for the density of states): 47 s on 16 vCPUs (AMD EPYC).", "Together these used 1.8 vCPU-hours."]}}